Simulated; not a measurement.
{"formula": "NiRh5Ga4", "space_group": "P4/mmm", "property": "optical response and colour of a metal", "method": {"name": "r²SCAN", "program": "dft", "known_error": "In our tests on 21 metals, its reflectance near 633 nm missed the measured one by 4 percentage points in the median, but by 19 to 28 in copper, TiN and AuAl₂, and in an earlier test by 38 in VN."}, "notes": ["The spectrum is that of independent particles, without local fields or spin–orbit coupling. The free electrons' damping isn't calculated, but taken as 0.1 eV. The transitions between bands are smeared by 0.1 eV, and their lifetimes, which would smooth peaks and dips, are left out.", "A reflectance is a flat surface's at normal incidence, and the colour is that of its mirror reflection in daylight. They and ε are means over polarisations. The film is free-standing and has that mean ε, and the sunlight is AM1.5G. The sphere is far smaller than the wavelength, and a value for a range is a mean over photon energy.", "These are the figures of the magnetic order that is given, and can change much with that order. The plasma energy and colour can be far off if the moments are false.", "The lowest plasmon is taken as the first energy at which ε₁ rises through zero with an ε₂ under 2, or under 5 if that zero is sharp. The strongest peak of energy loss can lie far higher. Over 8 eV ε₁ often grazes zero, so the plasmon can be many eV wide, and another zero could have counted. Its energy hasn't been tested against measurement.", "The remaining notes are on the crystal's structure and ground state.", "r²SCAN can give a metal moments that are too large, or that the real one lacks, and can choose the wrong order."], "caution": "The crystal's structure or ground state is in some doubt; see the notes after the results.", "structure": {"cell": {"a": 2.997, "c": 14.822}, "sites": [["Ni", "1a", 0, 0, 0], ["Rh", "1d", 0.5, 0.5, 0.5], ["Rh", "2h", 0.5, 0.5, 0.0981], ["Rh", "2h", 0.5, 0.5, 0.2992], ["Ga", "2g", 0, 0, 0.1928], ["Ga", "2g", 0, 0, 0.3979]], "relaxed_in": "r²SCAN", "starting_structure": "a calculated one from the Alexandria database"}, "values": {"unscreened_plasma_energy_of_free_electrons_eV": 3.95, "least_unscreened_plasma_energy_over_polarisations_eV": 3.52, "polarisation_of_plasmon_and_onset": "across c", "lowest_plasmon_eV": 19.43, "interband_onset_eV": null, "reflectance_percent": {"450 nm": 53, "550 nm": 53, "633 nm": 55, "650 nm": 56}, "permittivity_at_633_nm": {"ε1": 1.3, "ε2": 24}, "interband_ε2": {"0.5 eV": 29, "0.75 eV": 23, "1 eV": 30, "1.25 eV": 27, "1.5 eV": 28, "2 eV": 23, "3 eV": 14, "5 eV": 5.0}, "colour_CIELAB": {"L*": 79, "a*": -1, "b*": 2, "C*": 2}, "sunlight_absorbed_by_an_opaque_piece_percent": 44, "daylight_through_a_10_nm_film_percent": 21, "width_of_hyperbolic_range_eV": 0.0, "absorption_of_a_small_sphere_in_water_um2_per_um3": {"400 to 700 nm": 14, "700 to 1350 nm": 4.4}, "mean_interband_ε2_from_800_to_2500_nm": 27}, "ground_state": {"method": "r²SCAN", "program": "dft", "energy_above_hull_meV_per_atom": 38, "magnetic_order": "ferromagnetic", "kind_of_order_is_decided_in_this_method": false}, "notes_on_the_results": {"notes": ["The free electrons' plasma energy is 3.95 eV (4.1 across c and 3.5 along c). The plasmon is given for light polarised across c, where the crystal conducts best. That polarisation's ε₁ first rises through zero at 0.79 eV, but with an ε₂ of 28 that is too damped to count as a plasmon. The lowest zero that is sharp, or has little loss, is the plasmon at 19.43 eV.", "Up to 8 eV, the mean ε₂ of the transitions between bands has a local peak of 29 at 1.6 eV. For light polarised across c, the ε₂ of the transitions between bands is already over 1 at 0.3 eV, the lowest energy that is looked at, so no onset is given. A clear window, in which it stays under 1 just above the plasmon, is looked for only where the plasmon lies under 5 eV.", "At 633 nm, by axis, ε is 2.2 + 25i across c and −0.52 + 20i along c.", "Between 0.5 and 5 eV, a small sphere of it in water absorbs with its most prominent peak at 4.71 eV, where its cross-section for each volume is 64 μm² per μm³ and ε is −0.26 + 5.7i for the polarisation that absorbs most. The sphere's plasmon needs ε₁ near −3.5 and a small ε₂.", "From 1.68 eV to 2.00 eV, ε₁ is negative for one polarisation and positive for another, and that is the widest of several such stretches. But to count as hyperbolic it has to be larger in size than ε₂ in both, and no such range is 0.05 eV wide. Within that stretch it comes nearest at 1.80 eV, where ε is 4.0 + 27i across c and −2.3 + 24i along c.", "The remaining notes are on the crystal's structure and ground state.", "The magnetic order is undecided, since the lowest states are too close to rank with confidence."]}, "run_times": {"this_property": ["r²SCAN single point with independent-particle optics (10 atoms, 784 k-points, 154 bands, k·p interpolation between the k-points, spin-polarised): 1.7 min on 16 vCPUs (AMD EPYC)."]}}